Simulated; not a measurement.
{"material": "amorphous SiO₂/largely crystalline HfO₂ with an oxide layer of 75% Ho and 25% Ce", "family": "dipole layers between amorphous silica and largely crystalline hafnia", "design": {"dopant": "Ho", "codopant": "Ce", "share": 25}, "added_cations_1e14_per_cm2": {"Ce": 1.81, "Ho": 5.44}, "method": "Learned potentials made this structure. NEP89 quenched the two films, and PET-MAD relaxed them, and then, with every mass set to 25 u, melted the middle of the stack at 5000 K, held it at 3200 K for 4.5 ps, cooled it to 1400 K in 9 ps and then to 100 K, and relaxed it. r²SCAN in our DFT code at 500 eV (PAW, Γ point, dipole correction) then relaxed it for up to 12 steps, towards 0.12 eV/Å. Atoms tagged 0 stayed where the potentials put them, and those tagged 2 moved as one body. The undoped stacks' and crystalline oxides' values were calculated beforehand in our DFT code, with the same PAW files. A threshold shift is the vacuum step of a blank, which is the same stack with a layer of HfO₂, less this stack's. The learned potential is poor for open 4f shells, so it melted Y in place of Ho, and only the DFT relaxation tells the two apart. There Ho is trivalent, with its 4f electrons held in the core, so their levels are left out of the gap.", "check_against_measurements": "This method missed its check: for six elements, differences between mean shifts were 0.32 V off, where 0.25 was allowed and predicting no change gives 0.44. That supports a large change's direction, and not its size. The other quantities are unchecked. No measured shift was compared for Ce. No measured shift was compared for Ho.", "limits": "There is no silicon channel, gate metal or fixed charge, and the layer was put at the interface by hand. The potentials have no explicit long-range electrostatics. PET-MAD's energies favour large dipoles more than r²SCAN's do, so it probably exaggerates differences between layers. The slab's free faces can set its gap. The melt's height is fixed by an assumed volume for each oxide, which the added thickness mostly repeats.", "note": "This is one small glass. Its step scatters from glass to glass by 0.6 to 1.2 V, depending on the layer, so only the mean of many is a prediction. A state's shares are as our DFT code divides it among the atoms, and another division would give other shares.", "caution": "Some of these results are doubtful; see the notes after them.", "zero_of_the_shifts": "The blank only adds HfO₂ to HfO₂, which should shift nothing, yet its vacuum step lies 0.26 ± 0.05 V from that of the stack with no layer, for an unknown cause. So the zero of these shifts is unsure by about that much, and those from the blank were mostly more negative than the measured ones.", "threshold_shift_of_all_cells_V": {"mean": -0.411, "standard_error": 0.067, "cells": 126, "mean_from_the_stack_with_no_layer": -0.133}, "r2SCAN": {"vacuum_step_hafnia_less_silica_eV": -1.757, "slab_gap_eV": 1.369, "highest_filled_state_shares": {"O": 0.95, "Si": 0.0, "Hf": 0.04, "Ho": 0.0, "Ce": 0.0}, "lowest_empty_state_shares": {"O": 0.03, "Si": 0.0, "Hf": 0.0, "Ho": 0.0, "Ce": 0.96}, "threshold_shift_V": 0.375, "largest_force_left_eV_per_angstrom": 0.063, "dopants": {"Ce": {"effective_coordination_number": 4.0, "oxygen_bond_angstrom": 2.178, "share_of_its_oxygens_on_Si": 0.44, "share_of_its_oxygens_on_Hf": 0.44}, "Ho": {"effective_coordination_number": 5.06, "oxygen_bond_angstrom": 2.209, "share_of_its_oxygens_on_Si": 0.32, "share_of_its_oxygens_on_Hf": 0.71}}, "Si_O_Si_bridges": 41, "oxygens_on_one_Si": 14, "O_O_bonds": 0}, "structure_from_the_learned_potentials": {"cell_angstrom": [10.5, 10.5, 29.0], "elements": "O O O O O O O O Si O Si O O O Si O Si O O Si O Si O O Si Si Si O O O Si O O O Si O Si O O O Si O O O O O O O O Si Si Si Si O Si O O O O Si O O Si O Si O Si O O O Si Si Hf O O Hf Hf O O O O Hf O O O O O Hf O Hf O O O O Hf O O Hf O Hf O Hf O O O O O O Hf O O O O Hf Hf Hf O Hf O O Hf O O O Hf O Hf O O O Hf Hf O O Hf O Hf O O O Hf O Hf O Ho O O O O O O O Ho O O Ho O Ce O O Ho Ho Ce Ho O", "tags": "001010101101101100101000000111100101010101101000101000101111001110101011212122221212212111121121211212122211222212112122112122122122112111121211111111111111111111111", "positions_angstrom": [[5.346, 7.885, 5.408], [6.791, 5.822, 5.809], [1.429, 8.093, 15.734], [0.037, 2.566, 6.624], [5.243, 4.582, 11.288], [3.437, 4.273, 8.043], [6.974, 6.105, 12.574], [1.665, 0.792, 5.656], [10.133, 0.85, 15.39], [7.855, 1.98, 10.133], [1.586, 2.216, 6.418], [7.24, 5.152, 9.808], [1.568, 9.755, 9.952], [2.336, 8.826, 7.154], [7.983, 0.506, 9.408], [1.757, 3.382, 9.837], [7.77, 0.373, 6.256], [4.191, 5.452, 5.784], [8.344, 1.384, 12.662], [1.474, 7.513, 7.631], [7.646, 3.765, 11.992], [8.383, 5.905, 6.078], [7.542, 0.557, 7.852], [5.347, 9.317, 7.604], [9.937, 8.491, 5.868], [5.214, 8.133, 8.719], [2.143, 9.734, 5.793], [2.439, 7.854, 11.677], [7.832, 8.422, 12.106], [3.873, 8.51, 9.531], [0.145, 10.112, 10.656], [5.153, 6.782, 7.803], [8.458, 3.424, 7.943], [3.324, 3.344, 12.469], [2.932, 2.97, 8.858], [5.702, 2.045, 11.981], [5.375, 6.476, 6.206], [6.938, 10.259, 10.371], [8.534, 5.994, 7.703], [0.03, 0.537, 13.844], [9.028, 3.075, 6.445], [5.392, 9.35, 12.252], [9.766, 4.916, 9.787], [8.937, 9.77, 5.957], [9.464, 6.634, 13.545], [9.098, 7.178, 5.331], [3.725, 9.862, 5.352], [1.899, 6.135, 6.851], [9.435, 10.278, 9.559], [8.52, 4.809, 8.813], [6.545, 8.943, 11.224], [2.922, 4.879, 6.612], [5.168, 9.394, 5.976], [10.449, 7.977, 7.322], [9.997, 1.577, 12.682], [0.84, 8.941, 5.089], [6.26, 7.919, 9.953], [0.21, 1.099, 11.321], [10.467, 9.033, 11.85], [2.893, 4.53, 13.609], [6.382, 10.398, 5.543], [2.355, 1.893, 7.804], [2.41, 8.361, 10.153], [4.128, 2.528, 9.928], [7.357, 2.211, 11.667], [8.192, 1.866, 5.748], [4.551, 3.127, 11.377], [2.261, 3.598, 5.82], [1.66, 7.234, 9.216], [8.988, 4.465, 5.593], [7.992, 7.26, 13.23], [6.811, 5.007, 11.355], [3.864, 2.388, 23.486], [0.838, 0.483, 16.413], [2.575, 4.141, 23.856], [6.789, 9.456, 15.865], [1.199, 4.14, 22.386], [0.076, 9.39, 22.09], [7.856, 5.883, 21.896], [7.851, 9.385, 21.895], [3.437, 1.102, 15.653], [3.861, 9.388, 23.487], [9.126, 4.048, 19.799], [5.33, 5.889, 22.088], [5.015, 7.638, 23.907], [6.702, 4.069, 20.266], [2.602, 9.388, 21.904], [2.694, 9.68, 16.217], [1.458, 7.691, 20.268], [0.139, 4.319, 18.446], [9.504, 2.199, 18.092], [7.82, 7.637, 23.848], [3.958, 9.798, 17.902], [4.855, 9.104, 15.501], [1.198, 7.641, 22.388], [9.615, 6.262, 18.917], [2.57, 0.638, 23.858], [2.717, 2.482, 19.8], [8.768, 0.091, 15.884], [3.866, 5.888, 23.484], [1.579, 9.359, 18.132], [6.45, 4.14, 22.381], [2.152, 3.763, 14.871], [10.261, 7.641, 23.911], [5.017, 4.139, 23.909], [2.572, 7.641, 23.859], [9.743, 2.435, 15.342], [6.623, 0.554, 20.209], [9.109, 9.388, 23.479], [2.606, 5.892, 21.903], [0.079, 2.39, 22.09], [5.325, 9.39, 22.091], [3.818, 4.273, 19.852], [9.111, 2.389, 23.48], [5.255, 0.617, 18.649], [0.066, 0.419, 18.528], [5.012, 0.64, 23.911], [3.018, 2.824, 16.449], [7.819, 0.641, 23.844], [10.259, 0.639, 23.908], [2.878, 9.259, 19.73], [6.762, 9.741, 17.887], [7.822, 4.142, 23.857], [7.117, 7.652, 20.18], [6.442, 0.64, 22.379], [7.853, 2.397, 21.896], [7.901, 9.438, 19.679], [0.082, 5.891, 22.095], [10.264, 4.138, 23.91], [1.358, 0.774, 20.056], [1.196, 0.64, 22.386], [9.111, 5.887, 23.482], [9.149, 0.587, 20.034], [6.74, 2.215, 18.16], [6.445, 7.64, 22.378], [3.962, 7.587, 19.622], [2.758, 6.049, 19.863], [3.919, 0.592, 20.142], [1.656, 2.835, 17.974], [2.604, 2.386, 21.904], [7.869, 5.8, 19.654], [5.327, 2.39, 22.09], [8.123, 2.337, 19.747], [1.328, 4.057, 20.265], [5.438, 4.066, 18.489], [1.62, 5.429, 13.078], [4.094, 2.224, 18.201], [7.308, 7.734, 14.692], [7.4, 4.189, 15.17], [6.78, 5.655, 17.919], [9.479, 9.164, 18.442], [4.601, 4.11, 16.414], [10.243, 4.565, 14.591], [2.617, 9.651, 14.064], [10.245, 5.065, 16.622], [4.594, 0.082, 13.782], [4.218, 5.341, 14.036], [1.21, 8.174, 13.396], [1.725, 5.771, 18.209], [6.354, 0.731, 15.131], [0.395, 7.472, 17.682], [7.724, 2.209, 16.142], [5.957, 5.555, 15.333], [0.7, 4.452, 11.165], [10.375, 3.145, 12.79]]}, "structure_after_r2SCAN": {"cell_angstrom": [10.5, 10.5, 29.0], "elements": "O O O O O O O O Si O Si O O O Si O Si O O Si O Si O O Si Si Si O O O Si O O O Si O Si O O O Si O O O O O O O O Si Si Si Si O Si O O O O Si O O Si O Si O Si O O O Si Si Hf O O Hf Hf O O O O Hf O O O O O Hf O Hf O O O O Hf O O Hf O Hf O Hf O O O O O O Hf O O O O Hf Hf Hf O Hf O O Hf O O O Hf O Hf O O O Hf Hf O O Hf O Hf O O O Hf O Hf O Ho O O O O O O O Ho O O Ho O Ce O O Ho Ho Ce Ho O", "tags": "001010101101101100101000000111100101010101101000101000101111001110101011212122221212212111121121211212122211222212112122112122122122112111121211111111111111111111111", "positions_angstrom": [[5.346, 7.885, 5.408], [6.791, 5.822, 5.809], [1.318, 7.869, 15.526], [0.037, 2.566, 6.624], [5.205, 4.511, 11.232], [3.437, 4.273, 8.043], [6.908, 6.034, 12.484], [1.665, 0.792, 5.656], [10.076, 0.756, 15.168], [7.897, 1.937, 10.089], [1.586, 2.216, 6.418], [7.199, 5.096, 9.752], [1.6, 9.704, 9.902], [2.336, 8.826, 7.154], [8.012, 0.459, 9.38], [1.769, 3.394, 9.84], [7.77, 0.373, 6.256], [4.191, 5.452, 5.784], [8.353, 1.336, 12.595], [1.474, 7.513, 7.631], [7.61, 3.702, 11.932], [8.383, 5.905, 6.078], [7.542, 0.557, 7.852], [5.347, 9.317, 7.604], [9.937, 8.491, 5.868], [5.214, 8.133, 8.719], [2.143, 9.734, 5.793], [2.453, 7.738, 11.614], [7.879, 8.33, 12.049], [3.894, 8.499, 9.547], [0.141, 10.021, 10.541], [5.153, 6.782, 7.803], [8.458, 3.424, 7.943], [3.33, 3.284, 12.448], [2.932, 2.97, 8.858], [5.694, 1.97, 11.919], [5.375, 6.476, 6.206], [6.996, 10.235, 10.4], [8.534, 5.994, 7.703], [0.075, 0.497, 13.651], [9.028, 3.075, 6.445], [5.428, 9.216, 12.2], [9.735, 4.972, 9.801], [8.937, 9.77, 5.957], [9.443, 6.45, 13.37], [9.098, 7.178, 5.331], [3.725, 9.862, 5.352], [1.899, 6.135, 6.851], [9.438, 10.175, 9.445], [8.52, 4.809, 8.813], [6.599, 8.879, 11.18], [2.922, 4.879, 6.612], [5.168, 9.394, 5.976], [10.449, 7.977, 7.322], [10.006, 1.532, 12.511], [0.84, 8.941, 5.089], [6.31, 7.9, 9.895], [0.187, 1.023, 11.157], [10.453, 8.924, 11.711], [2.844, 4.49, 13.527], [6.382, 10.398, 5.543], [2.355, 1.893, 7.804], [2.425, 8.309, 10.121], [4.112, 2.455, 9.897], [7.345, 2.143, 11.603], [8.192, 1.866, 5.748], [4.538, 3.051, 11.339], [2.261, 3.598, 5.82], [1.666, 7.19, 9.2], [8.988, 4.465, 5.593], [7.984, 7.119, 13.113], [6.768, 4.929, 11.283], [3.689, 2.11, 23.152], [0.748, 0.303, 16.192], [2.4, 3.863, 23.522], [6.743, 9.324, 15.581], [1.023, 3.862, 22.052], [-0.099, 9.112, 21.755], [7.681, 5.605, 21.561], [7.675, 9.107, 21.56], [3.312, 0.904, 15.406], [3.686, 9.11, 23.152], [8.968, 3.792, 19.495], [5.154, 5.611, 21.754], [4.84, 7.36, 23.573], [6.554, 3.803, 19.934], [2.427, 9.11, 21.569], [2.56, 9.473, 15.979], [1.304, 7.41, 19.909], [-0.005, 4.051, 18.156], [9.384, 1.954, 17.815], [7.645, 7.359, 23.513], [3.843, 9.513, 17.619], [4.832, 8.951, 15.241], [1.022, 7.363, 22.054], [9.462, 6.02, 18.681], [2.394, 0.36, 23.523], [2.567, 2.216, 19.486], [8.696, -0.016, 15.591], [3.691, 5.61, 23.15], [1.437, 9.123, 17.868], [6.274, 3.861, 22.047], [2.043, 3.694, 14.727], [10.086, 7.363, 23.577], [4.842, 3.86, 23.574], [2.397, 7.363, 23.525], [9.689, 2.34, 15.152], [6.47, 0.288, 19.885], [8.934, 9.11, 23.144], [2.431, 5.614, 21.568], [-0.096, 2.112, 21.756], [5.15, 9.112, 21.757], [3.684, 4.002, 19.527], [8.936, 2.111, 23.145], [5.122, 0.361, 18.334], [-0.086, 0.137, 18.244], [4.837, 0.361, 23.576], [2.923, 2.615, 16.188], [7.644, 0.363, 23.509], [10.084, 0.361, 23.573], [2.752, 8.986, 19.429], [6.65, 9.52, 17.584], [7.647, 3.863, 23.522], [6.936, 7.381, 19.845], [6.267, 0.362, 22.044], [7.678, 2.119, 21.561], [7.754, 9.162, 19.36], [-0.094, 5.613, 21.76], [10.088, 3.859, 23.575], [1.202, 0.523, 19.757], [1.021, 0.362, 22.052], [8.936, 5.609, 23.147], [8.99, 0.31, 19.725], [6.615, 1.971, 17.836], [6.27, 7.362, 22.043], [3.826, 7.314, 19.296], [2.634, 5.772, 19.546], [3.779, 0.332, 19.825], [1.533, 2.611, 17.672], [2.429, 2.108, 21.57], [7.716, 5.54, 19.356], [5.151, 2.112, 21.756], [7.986, 2.068, 19.431], [1.178, 3.798, 19.948], [5.308, 3.766, 18.192], [1.582, 5.399, 12.993], [3.969, 1.974, 17.911], [7.34, 7.561, 14.585], [7.35, 4.063, 14.947], [6.608, 5.396, 17.572], [9.334, 8.879, 18.137], [4.569, 3.828, 16.106], [10.173, 4.446, 14.402], [2.541, 9.453, 13.893], [10.088, 4.94, 16.408], [4.497, -0.061, 13.618], [4.121, 5.362, 13.975], [1.133, 7.963, 13.249], [1.615, 5.492, 17.898], [6.248, 0.623, 14.901], [0.29, 7.203, 17.484], [7.618, 2.064, 15.844], [5.912, 5.421, 15.222], [0.702, 4.506, 11.093], [10.388, 3.098, 12.596]]}, "notes_on_the_results": {"known_limit": "Where our DFT code holds a lanthanide's 4f shell in the core, it uses pslibrary's PAW files with an added f projector. That projector was set by agreement with VASP, so a repeat in VASP isn't wholly independent. "}, "run_times": ["melt and quench of 2 cells with the learned potential PET-MAD, 64 runs (165 atoms): 2,097 to 5,542 s each on 4 vCPUs (AMD EPYC, Intel Xeon).", "r²SCAN relaxation in our DFT code, 128 runs (165 atoms): 341 to 6,477 s each on 16 vCPUs (AMD EPYC, Intel Xeon).", "HSE06 single point in our DFT code, 4 runs (165 atoms): 601 to 777 s each on 16 vCPUs (AMD EPYC)."]}